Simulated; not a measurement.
{"material": "amorphous SiO₂/largely crystalline HfO₂ with an oxide layer of 50% Bi and 50% Sc, at 3.6×10¹⁴ cations/cm²", "family": "thinner and thicker dipole layers between amorphous silica and largely crystalline hafnia", "design": {"dopant": "Sc", "codopant": "Bi", "share": 50, "cations": 4}, "added_cations_1e14_per_cm2": {"Bi": 1.81, "Sc": 1.81}, "method": "Learned potentials made this structure. NEP89 quenched the two films, and PET-MAD relaxed them, and then, with every mass set to 25 u, melted the middle of the stack at 5000 K, held it at 3200 K for 4.5 ps, cooled it to 1400 K in 9 ps and then to 100 K, and relaxed it. r²SCAN at 500 eV (PAW, Γ point, dipole correction) then relaxed it for up to 12 steps, towards 0.12 eV/Å. Atoms tagged 0 stayed where the potentials put them, and those tagged 2 moved as one body. The undoped stacks' and crystalline oxides' values were calculated beforehand in the DFT code, with the same PAW files. A threshold shift is the vacuum step of a blank, which is the same stack with a layer of HfO₂, less this stack's. The blank's layer has as many cations as this one. What HSE06 adds to the blank is taken from a blank with eight. No cell was tested for whether bonds still join the silica to the hafnia.", "check_against_measurements": "At this dose the method failed its check. With La, Al and Y, mean shifts from the blank were 0.165 V off, where predicting no shift gives 0.166, though the three came out in the measured order. From the stack with no layer, which wasn't the check's zero, they were 0.05 V off. The measured values were interpolated or scaled from other doses, and the other elements and quantities are unchecked at this one. No measured shift was compared for Bi. Measured with Sc alone, in other stacks: −0.05 V for a whole film of its oxide, with fixed charge taken out (Adachi et al., ECS Transactions 11(4), 157, 2007).", "limits": "There is no silicon channel, gate metal or fixed charge, and the layer was put at the interface by hand. The potentials have no explicit long-range electrostatics. PET-MAD's energies favour large dipoles more than r²SCAN's do, so it probably exaggerates differences between layers. The slab's free faces can set its gap. The melt's height is fixed by an assumed volume for each oxide, which the added thickness mostly repeats.", "note": "This is one small glass. Its step scatters from glass to glass by 0.6 to 1.2 V, depending on the layer, so only the mean of many is a prediction. A state's shares are as the DFT code divides it among the atoms, and another division would give other shares.", "zero_of_the_shifts": "The blank only adds HfO₂ to HfO₂, which should shift nothing, yet its vacuum step lies 0.21 ± 0.05 V from that of the stack with no layer, for an unknown cause. So the zero of these shifts is unsure by about that much, and those from the blank were mostly more negative than the measured ones.", "threshold_shift_of_all_cells_V": {"mean": -0.332, "standard_error": 0.062, "cells": 126, "mean_from_the_stack_with_no_layer": -0.119}, "r2SCAN": {"vacuum_step_hafnia_less_silica_eV": -1.236, "slab_gap_eV": 3.534, "highest_filled_state_shares": {"Si": 0.01, "O": 0.95, "Hf": 0.03, "Sc": 0.01, "Bi": 0.0}, "lowest_empty_state_shares": {"Si": 0.03, "O": 0.42, "Hf": 0.02, "Sc": 0.0, "Bi": 0.52}, "threshold_shift_V": -0.322, "largest_force_left_eV_per_angstrom": 0.116, "dopants": {"Bi": {"effective_coordination_number": 2.95, "oxygen_bond_angstrom": 2.121, "share_of_its_oxygens_on_Si": 0.67, "share_of_its_oxygens_on_Hf": 0.67}, "Sc": {"effective_coordination_number": 4.23, "oxygen_bond_angstrom": 2.009, "share_of_its_oxygens_on_Si": 0.67, "share_of_its_oxygens_on_Hf": 0.44}}, "Si_O_Si_bridges": 38, "oxygens_on_one_Si": 20, "O_O_bonds": 0}, "structure_from_the_learned_potentials": {"cell_angstrom": [10.5, 10.5, 28.0], "elements": "Si O Si O Si O Si Si O O O Si O Si O O O Si O O O O Si O Si O O O O Si O O O O O O Si Si Si Si Si O O O O O Si O O O O O O O O O Si O O O Si Si O O O Si O Si O O Si Si O O Hf Hf O O Hf O Hf O O O O Hf Hf O Hf O Hf O O Hf O O O O O Hf O Hf O O O O Hf O O O O Hf O O Hf O O Hf Hf O O Hf O Hf Hf O Hf O O O Hf O O O Hf O O O O O O Hf Hf O Sc O O O O O Bi Bi O Sc", "tags": "0101000011111101111111011001100100101110100001111000001000010100110100101212211221211221122211122111212111112212111122111222121212212212221212221111111111", "positions_angstrom": [[3.743, 9.258, 7.306], [4.252, 4.503, 10.28], [0.996, 9.025, 6.465], [3.616, 1.894, 10.784], [5.669, 6.847, 7.473], [3.729, 0.395, 7.52], [1.188, 6.043, 6.146], [9.689, 3.949, 5.914], [8.83, 0.086, 10.457], [8.592, 0.036, 16.972], [0.948, 4.195, 15.366], [8.734, 1.315, 9.403], [1.465, 8.198, 10.646], [10.339, 3.4, 10.895], [6.398, 7.084, 8.898], [3.783, 9.532, 12.063], [3.744, 0.77, 14.336], [10.425, 7.046, 18.339], [0.2, 4.671, 9.971], [6.81, 3.11, 16.553], [7.375, 5.608, 10.963], [10.378, 3.935, 12.406], [3.985, 4.706, 6.267], [0.95, 0.985, 15.487], [2.988, 10.42, 13.18], [5.349, 4.508, 5.341], [6.988, 3.467, 7.175], [8.978, 2.669, 10.312], [6.062, 2.76, 10.991], [10.188, 5.199, 8.58], [9.614, 4.097, 7.542], [6.22, 5.386, 15.28], [8.946, 6.193, 8.864], [3.477, 3.138, 6.505], [4.244, 7.147, 11.309], [4.702, 2.614, 8.587], [8.789, 6.504, 15.88], [8.292, 9.354, 11.381], [4.712, 2.931, 10.17], [4.295, 1.884, 7.203], [4.04, 5.498, 11.524], [2.595, 9.152, 6.157], [4.532, 5.652, 7.517], [8.241, 4.316, 5.209], [0.747, 9.041, 8.076], [1.017, 2.372, 10.548], [9.877, 8.017, 13.733], [8.148, 8.102, 10.374], [9.297, 9.008, 12.587], [8.18, 1.117, 6.171], [0.695, 7.567, 5.798], [9.844, 1.242, 8.18], [0.072, 10.287, 5.977], [0.232, 5.026, 5.328], [1.952, 0.111, 9.808], [2.716, 5.594, 5.742], [6.854, 4.629, 6.023], [5.634, 1.477, 6.39], [7.288, 1.22, 8.581], [5.007, 5.134, 12.767], [9.772, 1.103, 6.529], [7.21, 4.118, 15.362], [5.046, 8.304, 6.97], [3.22, 8.6, 8.7], [10.283, 6.647, 16.682], [7.738, 6.64, 9.821], [6.85, 6.189, 6.533], [1.755, 9.077, 9.354], [0.929, 5.877, 7.757], [10.278, 2.436, 5.73], [2.127, 1.305, 10.868], [7.044, 1.832, 7.085], [9.358, 8.106, 18.995], [2.983, 3.061, 20.778], [7.386, 3.081, 18.442], [1.734, 6.553, 22.365], [5.837, 4.807, 22.789], [9.767, 5.572, 18.812], [2.891, 9.956, 18.651], [0.587, 4.804, 22.791], [1.734, 3.055, 22.365], [7.745, 7.155, 16.869], [8.232, 3.054, 20.779], [1.257, 2.603, 17.516], [2.233, 9.153, 13.864], [9.646, 8.303, 21.261], [6.984, 3.055, 22.365], [2.834, 6.417, 14.054], [3.052, 3.183, 18.462], [0.59, 8.304, 22.785], [4.396, 8.307, 21.26], [5.511, 10.057, 20.975], [3.659, 1.27, 19.023], [2.363, 7.664, 12.364], [4.172, 4.759, 19.149], [0.589, 1.305, 22.788], [8.231, 6.558, 20.778], [9.479, 0.97, 19.225], [9.256, 2.982, 17.676], [1.347, 4.884, 13.432], [3.03, 4.808, 22.737], [7.494, 6.816, 18.816], [0.26, 6.552, 20.975], [1.09, 10.144, 17.798], [8.751, 6.994, 14.35], [0.506, 7.019, 13.07], [2.272, 2.528, 15.336], [3.461, 9.789, 16.699], [0.262, 3.055, 20.974], [2.981, 10.054, 20.777], [6.603, 1.292, 18.829], [9.647, 4.803, 21.262], [1.81, 4.924, 18.189], [6.64, 8.561, 18.899], [7.758, 10.223, 18.747], [3.697, 2.957, 16.609], [8.281, 1.309, 22.736], [1.733, 10.054, 22.362], [3.178, 6.466, 18.553], [8.698, 4.857, 15.875], [3.949, 8.31, 19.15], [9.647, 1.306, 21.261], [5.839, 1.305, 22.79], [6.983, 6.556, 22.364], [10.217, 1.087, 17.38], [3.031, 8.305, 22.735], [4.626, 6.501, 14.958], [3.031, 1.307, 22.73], [1.423, 7.568, 18.509], [8.278, 4.806, 22.733], [4.396, 4.806, 21.262], [2.58, 3.391, 13.602], [8.282, 8.306, 22.737], [8.231, 10.057, 20.779], [0.118, 4.366, 17.206], [5.51, 3.056, 20.976], [2.982, 6.556, 20.778], [5.84, 8.308, 22.788], [7.399, 3.476, 13.915], [0.258, 10.054, 20.975], [6.897, 4.935, 18.842], [4.399, 1.305, 21.259], [6.985, 10.056, 22.366], [5.51, 6.557, 20.974], [1.464, 9.595, 15.747], [6.783, 9.609, 11.956], [10.371, 8.831, 15.01], [2.414, 5.588, 11.754], [1.908, 0.814, 12.4], [3.912, 6.583, 16.756], [5.194, 10.201, 15.62], [5.263, 9.0, 10.651], [5.122, 8.388, 14.676], [6.734, 4.165, 12.192]]}, "structure_after_r2SCAN": {"cell_angstrom": [10.5, 10.5, 28.0], "elements": "Si O Si O Si O Si Si O O O Si O Si O O O Si O O O O Si O Si O O O O Si O O O O O O Si Si Si Si Si O O O O O Si O O O O O O O O O Si O O O Si Si O O O Si O Si O O Si Si O O Hf Hf O O Hf O Hf O O O O Hf Hf O Hf O Hf O O Hf O O O O O Hf O Hf O O O O Hf O O O O Hf O O Hf O O Hf Hf O O Hf O Hf Hf O Hf O O O Hf O O O Hf O O O O O O Hf Hf O Sc O O O O O Bi Bi O Sc", "tags": "0101000011111101111111011001100100101110100001111000001000010100110100101212211221211221122211122111212111112212111122111222121212212212221212221111111111", "positions_angstrom": [[3.743, 9.258, 7.306], [4.236, 4.467, 10.28], [0.996, 9.025, 6.465], [3.612, 1.864, 10.792], [5.669, 6.847, 7.473], [3.729, 0.395, 7.52], [1.188, 6.043, 6.146], [9.689, 3.949, 5.914], [8.807, 0.078, 10.48], [8.299, -0.224, 16.893], [0.75, 4.022, 15.347], [8.727, 1.294, 9.402], [1.417, 8.152, 10.613], [10.33, 3.37, 10.867], [6.398, 7.084, 8.898], [3.721, 9.438, 12.103], [3.588, 0.611, 14.404], [10.128, 6.832, 18.283], [0.192, 4.656, 9.968], [6.634, 2.794, 16.426], [7.349, 5.62, 10.958], [10.341, 3.857, 12.388], [3.985, 4.706, 6.267], [0.713, 0.801, 15.435], [2.878, 10.314, 13.183], [5.349, 4.508, 5.341], [6.988, 3.467, 7.175], [8.972, 2.652, 10.284], [6.058, 2.74, 10.971], [10.188, 5.199, 8.58], [9.614, 4.097, 7.542], [6.016, 5.116, 15.291], [8.946, 6.193, 8.864], [3.477, 3.138, 6.505], [4.151, 7.082, 11.312], [4.702, 2.614, 8.587], [8.58, 6.292, 15.801], [8.243, 9.333, 11.378], [4.7, 2.901, 10.17], [4.295, 1.884, 7.203], [3.973, 5.44, 11.527], [2.595, 9.152, 6.157], [4.532, 5.652, 7.517], [8.241, 4.316, 5.209], [0.747, 9.041, 8.076], [1.022, 2.357, 10.516], [9.726, 7.841, 13.699], [8.147, 8.104, 10.346], [9.2, 8.923, 12.608], [8.18, 1.117, 6.171], [0.695, 7.567, 5.798], [9.844, 1.242, 8.18], [0.072, 10.287, 5.977], [0.232, 5.026, 5.328], [1.959, 0.08, 9.821], [2.716, 5.594, 5.742], [6.854, 4.629, 6.023], [5.634, 1.477, 6.39], [7.288, 1.22, 8.581], [4.94, 5.088, 12.773], [9.772, 1.103, 6.529], [7.038, 3.878, 15.304], [5.046, 8.304, 6.97], [3.22, 8.6, 8.7], [10.048, 6.427, 16.63], [7.736, 6.642, 9.814], [6.85, 6.189, 6.533], [1.747, 9.059, 9.351], [0.929, 5.877, 7.757], [10.278, 2.436, 5.73], [2.12, 1.284, 10.869], [7.044, 1.832, 7.085], [9.048, 7.871, 18.954], [2.594, 2.78, 20.734], [7.102, 2.764, 18.35], [1.345, 6.271, 22.32], [5.448, 4.526, 22.744], [9.416, 5.364, 18.72], [2.567, 9.682, 18.63], [0.198, 4.522, 22.746], [1.346, 2.774, 22.32], [7.513, 6.915, 16.786], [7.843, 2.773, 20.734], [0.959, 2.367, 17.465], [2.039, 9.062, 13.796], [9.257, 8.022, 21.216], [6.595, 2.774, 22.321], [2.683, 6.321, 14.06], [2.703, 2.914, 18.471], [0.201, 8.022, 22.74], [4.008, 8.026, 21.216], [5.122, 9.775, 20.93], [3.326, 0.994, 19.016], [2.235, 7.563, 12.339], [3.836, 4.488, 19.119], [0.2, 1.024, 22.743], [7.842, 6.277, 20.734], [9.144, 0.702, 19.159], [8.984, 2.738, 17.635], [1.281, 4.769, 13.476], [2.641, 4.527, 22.692], [7.208, 6.503, 18.718], [-0.129, 6.27, 20.93], [0.799, 9.924, 17.736], [8.592, 6.777, 14.262], [0.372, 6.892, 13.005], [2.053, 2.338, 15.34], [3.209, 9.545, 16.698], [-0.127, 2.774, 20.93], [2.592, 9.773, 20.732], [6.283, 0.971, 18.7], [9.258, 4.522, 21.217], [1.486, 4.683, 18.182], [6.342, 8.254, 18.801], [7.466, 9.916, 18.67], [3.441, 2.7, 16.656], [7.892, 1.027, 22.692], [1.344, 9.772, 22.317], [2.871, 6.201, 18.506], [8.499, 4.638, 15.836], [3.626, 8.037, 19.117], [9.258, 1.024, 21.216], [5.45, 1.024, 22.746], [6.594, 6.275, 22.319], [9.903, 0.837, 17.312], [2.642, 8.024, 22.691], [4.476, 6.304, 14.962], [2.642, 1.026, 22.685], [1.125, 7.336, 18.479], [7.889, 4.525, 22.689], [4.008, 4.525, 21.217], [2.506, 3.284, 13.664], [7.893, 8.025, 22.692], [7.842, 9.776, 20.735], [-0.171, 4.137, 17.154], [5.122, 2.774, 20.932], [2.593, 6.274, 20.734], [5.451, 8.027, 22.743], [7.325, 3.342, 13.831], [-0.131, 9.773, 20.93], [6.594, 4.624, 18.719], [4.01, 1.024, 21.214], [6.596, 9.774, 22.321], [5.121, 6.276, 20.929], [1.27, 9.428, 15.7], [6.725, 9.566, 11.928], [10.195, 8.586, 15.026], [2.35, 5.481, 11.762], [1.87, 0.776, 12.388], [3.7, 6.306, 16.742], [4.999, 9.987, 15.712], [5.188, 8.924, 10.671], [4.97, 8.191, 14.724], [6.698, 4.151, 12.163]]}, "run_times": ["melt and quench of 2 cells with the learned potential PET-MAD, 64 runs (154 atoms): 2,175 to 4,203 s each on 4 vCPUs (AMD EPYC, Intel Xeon).", "r²SCAN relaxation, 128 runs (154 atoms): 75 to 1,168 s each on 16 vCPUs (AMD EPYC, Intel Xeon).", "HSE06 single point, 4 runs (154 atoms): 345 to 671 s each on 16 vCPUs (AMD EPYC, Intel Xeon)."]}